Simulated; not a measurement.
{"material": "Nb5Se4", "space_group": "I4/m (87)", "method": "Plane-wave PAW DFT in our DFT code, on a perfect, fully ordered crystal, which may really be disordered, or stable only at another pressure or temperature. The main method, r²SCAN, relaxed it at 0 K within its space group, and searched its primitive cell for a lower electronic or magnetic state. Its Fermi surface is in r²SCAN, PBEsol, LAK (the meta-GGA of Lebeda, Aschebrock and Kümmel), HSE06 and r²SCAN with spin–orbit coupling, all from that structure and any moments, with no further search. Spin–orbit coupling is left out unless it's named. The interpolated bands were cut into sheets at a row of energies, for a thermal mean at 295 K, and Chambers's formula was summed over the electrons' semiclassical orbits on them, without magnetic breakdown. Except in any section on phonons, the scattering isn't calculated. Every state is assumed to have either the same mean free path λ or the same relaxation time, whose size then cancels from the weak-field Hall coefficient. In r²SCAN, PBEsol, LAK, HSE06 and r²SCAN with spin–orbit coupling the sheets are the program's coarser ones, since the run with the usual ones failed. The Hall tensors for assumed scattering in r²SCAN, PBEsol, LAK, HSE06 and r²SCAN with spin–orbit coupling, at 295 K, and any bands' parts of them, come instead from further runs, in which our own code summed the weak-field limit of Chambers's formula over the sheets' triangles, with no orbits. Those sheets were cut at the usual accuracy.", "definitions": "The Hall tensor R is that of E = (R B) × J, and is negative for electrons. Its mean is a third of its trace. The Hall density is 1/|eR|, from that mean, and counts the carriers only for a single round pocket. ρλ is the resistivity times an equal path, and its mean is that of the mean conductivity. The Hall mobility is the size of the mean R over the mean resistivity, so in an anisotropic metal it mixes directions. It's left out where the anisotropy is extreme, or puts it above the mobility for every choice of axes. The ballistic conductance is per area of the named plane. x lies along a, y in the plane of a and b, and z at right angles to both.", "tests": "Our tests, as shares of a Hall tensor's largest component (or of 0.5e-10 m³/C, if that is more), for assumed scattering: in the main method, finer meshes and sheets moved about 4,000 metals' tensors at 0 K by a median 0.3%, about one in 100 by over 10%, and the worst by 56%. Our own sum over the triangles stands in for the orbits where the usual sheets failed, where ρλ differs over tenfold between directions, or where the tensors at 0 and 295 K lie very far apart. In PBEsol, VASP with BoltzTraP2 repeated 131 cells of up to 8 atoms within a median 2.5% for equal paths and 5% for equal times, though a tenth were over about 20% off, and the worst 73%. The finer settings moved the mean transverse magnetoresistance at 100 T nm by a median 0.3% of itself and up to 20%, where it's over 0.001%. HSE06's k-mesh is twice as coarse as the others', and neither it nor the phonons' meshes were tested.", "lab_check": "Our Hall coefficients missed their lab check, which was fixed beforehand for equal paths. In 15 nonmagnetic compounds at room temperature, two of them silicides and none an aluminide, the main method's differed from the measured ones by a median 59%, with one sign wrong, and 5 of 14 elements' signs were wrong too. For equal times the compounds' differed by 57%, with no sign wrong. With the phonons' own scattering they differed by 39%, with no sign wrong, in the 14 that gave a value. Most of the measurements are of films or were read off figures, and three doubtful ones were left out. Other studies of three of our worst misses, which we looked for only afterwards, differ from those used by up to tenfold and lie nearer to ours, so these figures may overstate our errors up to twofold.", "series": ["The Nb–Se system: Hall coefficients", "Crystals in I4/m with 1+4 Nb and 4 X in the primitive cell: Hall coefficients"], "doubts": ["Some of these results are doubtful; see the notes after them."], "with_the_phonons'_scattering": "Its phonons weren't calculated, so its stability is unchecked too.", "Hall_coefficient_at_295_K_for_assumed_scattering_1e-10_m3_C": {"r²SCAN": {"equal_mean_free_paths": {"field along a": -1.68, "field along c": -5.93, "mean": -3.1}, "equal_relaxation_times": {"field along a": -2.17, "field along c": -6.18, "mean": -3.51}}, "PBEsol": {"equal_mean_free_paths": {"field along a": -0.946, "field along c": -5.24, "mean": -2.38}, "equal_relaxation_times": {"field along a": -2.87, "field along c": -7.13, "mean": -4.29}}, "LAK": {"equal_mean_free_paths": {"field along a": -1.53, "field along c": -6.58, "mean": -3.21}, "equal_relaxation_times": {"field along a": -1.63, "field along c": -5.92, "mean": -3.06}}, "HSE06": {"equal_mean_free_paths": {"field along a": 0.088, "field along c": -6.49, "mean": -2.1}, "equal_relaxation_times": {"field along a": -0.542, "field along c": -5.61, "mean": -2.23}}, "r²SCAN with spin–orbit coupling": {"equal_mean_free_paths": {"field along a": -1.29, "field along c": -6.82, "mean": -3.13}, "equal_relaxation_times": {"field along a": -1.5, "field along c": -7.35, "mean": -3.45}}}, "its_mean_for_equal_paths": {"sign": "All 5 methods with a value have it negative, though they share that assumption.", "range_across_methods_1e-10_m3_C": 1.11, "as_percent_of_their_mean_size": 40.0}, "from_that_mean": {"r²SCAN": {"sign": "as of electrons", "Hall_density_1e22_per_cm3": 2.01, "Hall_density_per_atom": 0.382, "Hall_mobility_for_each_nm_of_path_cm2_V_s": 1.5}, "PBEsol": {"sign": "as of electrons", "Hall_density_1e22_per_cm3": 2.63, "Hall_density_per_atom": 0.498, "Hall_mobility_for_each_nm_of_path_cm2_V_s": 1.13}, "LAK": {"sign": "as of electrons", "Hall_density_1e22_per_cm3": 1.94, "Hall_density_per_atom": 0.368, "Hall_mobility_for_each_nm_of_path_cm2_V_s": 1.55}, "HSE06": {"sign": "as of electrons", "Hall_density_1e22_per_cm3": 2.96, "Hall_density_per_atom": 0.562, "Hall_mobility_for_each_nm_of_path_cm2_V_s": 0.913}, "r²SCAN with spin–orbit coupling": {"sign": "as of electrons", "Hall_density_1e22_per_cm3": 1.99, "Hall_density_per_atom": 0.377, "Hall_mobility_for_each_nm_of_path_cm2_V_s": 1.47}}, "by_band_in_r²SCAN_for_equal_paths": {"about": "The bands near the Fermi level, upwards in energy, but for those with next to no part. Two that a screw axis sticks together on a face of the zone count as one.", "bands": [{"percent_of_the_conductivity": 20.4, "part_of_the_mean_Hall_coefficient_1e-10_m3_C": 1.07}, {"percent_of_the_conductivity": 42.5, "part_of_the_mean_Hall_coefficient_1e-10_m3_C": 3.21}, {"percent_of_the_conductivity": 36.2, "part_of_the_mean_Hall_coefficient_1e-10_m3_C": -7.04}, {"percent_of_the_conductivity": 0.8, "part_of_the_mean_Hall_coefficient_1e-10_m3_C": -0.338}]}, "magnetoresistance": {"about": "The rise of the resistivity in a field, in % and to no finer than 0.001, for equal paths. It depends only on the field times the path. A mean is over fields and currents along x, y and z. These values have no lab check.", "transverse_mean": {"r²SCAN": {"100 T nm": 3.3, "1000 T nm": 73.0}, "PBEsol": {"100 T nm": 3.4, "1000 T nm": 77.0}, "LAK": {"100 T nm": 3.2, "1000 T nm": 71.0}, "HSE06": {"100 T nm": 2.6, "1000 T nm": 61.0}, "r²SCAN with spin–orbit coupling": {"100 T nm": 3.0, "1000 T nm": 70.0}}, "longitudinal_mean": {"r²SCAN": {"100 T nm": 1.9, "1000 T nm": 31.0}, "PBEsol": {"100 T nm": 1.9, "1000 T nm": 33.0}, "LAK": {"100 T nm": 1.8, "1000 T nm": 30.0}, "HSE06": {"100 T nm": 1.4, "1000 T nm": 23.0}, "r²SCAN with spin–orbit coupling": {"100 T nm": 1.7, "1000 T nm": 30.0}}, "in_r²SCAN_at_100_T_nm": {"field along x": {"current along x": 2.4, "current along y": 4.6, "current along z": 2.1}, "field along y": {"current along x": 4.6, "current along y": 2.4, "current along z": 2.1}, "field along z": {"current along x": 3.0, "current along y": 3.0, "current along z": 0.84}}}, "Fermi_surface": {"r²SCAN": {"rho_lambda_1e-16_ohm_m2": {"along a": 25.9, "along c": 14.6, "mean": 20.6}, "mean_speed_1e5_m_s": 4.11, "ballistic_conductance_1e15_S_m2": {"(001)": 0.448, "(100)": 0.319, "(110)": 0.31, "(101)": 0.44, "(111)": 0.428}}, "PBEsol": {"rho_lambda_1e-16_ohm_m2": {"along a": 26.8, "along c": 14.6, "mean": 21.0}, "mean_speed_1e5_m_s": 3.77, "ballistic_conductance_1e15_S_m2": {"(001)": 0.446, "(100)": 0.311, "(110)": 0.302, "(101)": 0.436, "(111)": 0.424}}, "LAK": {"rho_lambda_1e-16_ohm_m2": {"along a": 26.4, "along c": 14.6, "mean": 20.8}, "mean_speed_1e5_m_s": 4.22, "ballistic_conductance_1e15_S_m2": {"(001)": 0.446, "(100)": 0.314, "(110)": 0.306, "(101)": 0.439, "(111)": 0.427}}, "HSE06": {"rho_lambda_1e-16_ohm_m2": {"along a": 31.4, "along c": 15.1, "mean": 23.1}, "mean_speed_1e5_m_s": 4.81, "ballistic_conductance_1e15_S_m2": {"(001)": 0.42, "(100)": 0.269, "(110)": 0.264, "(101)": 0.411, "(111)": 0.399}}, "r²SCAN with spin–orbit coupling": {"rho_lambda_1e-16_ohm_m2": {"along a": 27.2, "along c": 14.9, "mean": 21.3}, "mean_speed_1e5_m_s": 4.02, "ballistic_conductance_1e15_S_m2": {"(001)": 0.437, "(100)": 0.305, "(110)": 0.297, "(101)": 0.429, "(111)": 0.417}}}, "at_0_K": {"Hall_coefficient_1e-10_m3_C": {"r²SCAN": {"equal_mean_free_paths": {"field along a": -6.71, "field along c": -17.0, "mean": -10.1}, "equal_relaxation_times": {"field along a": -2.97, "field along c": -9.42, "mean": -5.12}}}, "largest_change_of_a_component_with_finer_meshes_and_sheets_in_r²SCAN": {"equal_mean_free_paths": {"1e-10_m3_C": 0.02, "percent_of_the_largest_component": 0.1}, "equal_relaxation_times": {"1e-10_m3_C": 0.014, "percent_of_the_largest_component": 0.1}}}, "copper_calculated_likewise": {"Hall_coefficient_at_295_K_1e-10_m3_C": {"with_the_phonons'_scattering": {"r²SCAN": -0.399, "PBEsol": -0.389, "RPBE": -0.477}, "equal_mean_free_paths": {"r²SCAN": -0.357, "PBEsol": -0.358, "LAK": -0.35, "HSE06": -0.375}, "equal_relaxation_times": {"r²SCAN": -0.452, "PBEsol": -0.453, "LAK": -0.444, "HSE06": -0.472}}, "transverse_magnetoresistance_at_100_T_nm_percent": {"r²SCAN": 0.027, "PBEsol": 0.027, "LAK": 0.027, "HSE06": 0.028}}, "structure_in_r²SCAN": {"conventional_cell": {"lengths_A": [9.9382, 9.9382, 3.454], "angles_deg": [90.0, 90.0, 90.0]}, "primitive_vectors_A": [[-4.9691, 4.9691, 1.727], [4.9691, -4.9691, 1.727], [4.9691, 4.9691, -1.727]], "fractional_sites": [["Nb", 0.0, 0.0, 0.0], ["Nb", 0.3734, 0.3049, 0.6784], ["Nb", 0.6266, 0.6951, 0.3216], ["Nb", 0.3049, 0.6266, 0.9315], ["Nb", 0.6951, 0.3734, 0.0685], ["Se", 0.2808, 0.0587, 0.3395], ["Se", 0.7192, 0.9413, 0.6605], ["Se", 0.0587, 0.7192, 0.7778], ["Se", 0.9413, 0.2808, 0.2222]]}, "notes_on_the_results": {"doubts": ["In HSE06 the program warned of a possible lower state, with a gap or unpaired spins, though true metals can get that warning too. None was searched for."]}, "run_times": ["relaxation of the crystal in our DFT code, with no result as it ran out of memory: 889 s on 32 vCPUs (AMD EPYC 9755).", "r²SCAN relaxation of the crystal, with a search for lower electronic states, in our DFT code (9 atoms): 98 s on one H100.", "r²SCAN Fermi sheets at 295 K, with their orbits in a magnetic field, in our DFT code, in which at least one calculation stopped for want of memory: 174 s on 16 vCPUs (Intel Xeon).", "r²SCAN Fermi sheets at 295 K, with their orbits in a magnetic field, in our DFT code (9 atoms): 92 s on 16 vCPUs (Intel Xeon).", "r²SCAN Fermi sheets at 0 K, with their orbits in a magnetic field, in our DFT code, 2 runs (9 atoms): 83 to 146 s each on 16 vCPUs (AMD EPYC, Intel Xeon).", "PBEsol Fermi sheets at 295 K, with their orbits in a magnetic field, in our DFT code, in which at least one calculation stopped for want of memory: 177 s on 16 vCPUs (Intel Xeon).", "PBEsol Fermi sheets at 295 K, with their orbits in a magnetic field, in our DFT code (9 atoms): 58 s on 16 vCPUs (AMD EPYC).", "LAK Fermi sheets at 295 K, with their orbits in a magnetic field, in our DFT code, in which at least one calculation stopped for want of memory: 159 s on 16 vCPUs (Intel Xeon).", "LAK Fermi sheets at 295 K, with their orbits in a magnetic field, in our DFT code (9 atoms): 79 s on 16 vCPUs (AMD EPYC).", "HSE06 Fermi sheets at 295 K, with their orbits in a magnetic field, in our DFT code, in which at least one calculation stopped for want of memory: 599 s on 16 vCPUs (Intel Xeon).", "HSE06 Fermi sheets at 295 K, with their orbits in a magnetic field, in our DFT code (9 atoms): 170 s on 16 vCPUs (Intel Xeon).", "r²SCAN with spin–orbit coupling Fermi sheets at 295 K, with their orbits in a magnetic field, in our DFT code, in which at least one calculation stopped for want of memory: 584 s on 16 vCPUs (Intel Xeon).", "r²SCAN with spin–orbit coupling Fermi sheets at 295 K, with their orbits in a magnetic field, in our DFT code (9 atoms): 246 s on 16 vCPUs (Intel Xeon).", "r²SCAN Fermi sheets at 295 K, for the sum over their triangles, in our DFT code (9 atoms): 936 s on 16 vCPUs (AMD EPYC).", "PBEsol Fermi sheets at 295 K, for the sum over their triangles, in our DFT code (9 atoms): 695 s on 16 vCPUs (Intel Xeon).", "LAK Fermi sheets at 295 K, for the sum over their triangles, in our DFT code (9 atoms): 930 s on 16 vCPUs (AMD EPYC).", "HSE06 Fermi sheets at 295 K, for the sum over their triangles, in our DFT code (9 atoms): 1,701 s on 16 vCPUs (AMD EPYC).", "r²SCAN with spin–orbit coupling Fermi sheets at 295 K, for the sum over their triangles, in our DFT code, in which at least one calculation stopped for want of memory: 507 s on 16 vCPUs (Intel Xeon).", "r²SCAN with spin–orbit coupling Fermi sheets at 295 K, for the sum over their triangles, in our DFT code (9 atoms): 2,351 s on 32 vCPUs (Intel Xeon)."]}